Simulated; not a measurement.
{"formula": "CaMnRhSi2", "space_group": "I-4m2", "property": "band gap", "method": {"name": "HSE06, without phonons or spin–orbit coupling", "program": "dft", "known_error": "In our tests HSE06 closed several narrow gaps, of up to 0.3 eV, and an optical one of 0.75 eV. A zero can also be false where the real crystal has a lower symmetry."}, "notes": ["The remaining notes are on the crystal's structure and ground state.", "r²SCAN can give a metal moments that are too large, or that the real one lacks, and can choose the wrong order."], "values": {"band_gap_eV": 0.0}, "structure": {"cell": {"a": 4.009, "c": 10.345}, "sites": [["Ca", "2a", 0, 0, 0], ["Mn", "2c", 0, 0.5, 0.25], ["Rh", "2d", 0, 0.5, 0.75], ["Si", "4e", 0, 0, 0.3797]], "relaxed_in": "r²SCAN", "starting_structure": "a calculated one, made by putting other elements into a structure from the Materials Project or the Crystallography Open Database and relaxing it with the learned potential PET-OMat"}, "ground_state": {"method": "r²SCAN", "program": "dft", "energy_above_hull_meV_per_atom": 28, "band_gap_eV": 0.0, "magnetic_order": "ferromagnetic"}, "notes_on_the_results": {"notes": ["Neither spin has a gap at the Fermi level in HSE06."]}, "run_times": {"this_property": ["HSE06 single point with band energies (5 atoms, 243 k-points, bands at 9 k-points, spin-polarised): 30 s on 16 vCPUs (AMD EPYC).", "HSE06 single point (5 atoms, 243 k-points, spin-polarised): 20 s on 16 vCPUs (AMD EPYC).", "Together these used 13 vCPU-minutes."]}}